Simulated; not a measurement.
{"formula": "MgHfCoNi", "space_group": "F-43m", "property": "magnetocrystalline anisotropy and orbital moments", "method": {"name": "r²SCAN with spin–orbit coupling, in the projected form, by second variation, summed by tetrahedra", "program": "dft", "known_error": "On 20 ferromagnetic metals in our tests, given their measured structures and orders, it had the measured easy direction for 16 and the anisotropy constant within a factor of two for 10, but another order can reverse its sign. r²SCAN has no unique form for spins that can tilt. On 60 random magnets with small cells, in the DFT code but with smearing, older PAW data and coarser k-meshes, the spin–orbit part in its multicollinear form, which we trust less, differed from the projected form's by a median of 21%, and had the other sign for 6. In the projected form, second variation came within 10% of self-consistent runs for 56 of the 58 of those that had both."}, "notes": ["With so heavy an element, second variation can be a third off a self-consistent result.", "The anisotropy is for 0 K, and includes the dipolar energy. We haven't tested the orbital moments against measurements.", "The remaining notes are on the crystal's structure and ground state.", "r²SCAN puts the magnetic metals Cr, Fe and Co too low in energy beside many of their compounds, so one that has been made can seem unstable, most of all where that element is among its competing phases.", "r²SCAN can give a metal moments that are too large, or that the real one lacks, and can choose the wrong order."], "structure": {"cell": {"a": 6.176}, "sites": [["Mg", "4a", 0, 0, 0], ["Hf", "4b", 0.5, 0.5, 0.5], ["Co", "4c", 0.25, 0.25, 0.25], ["Ni", "4d", 0.75, 0.75, 0.75]], "relaxed_in": "r²SCAN", "starting_structure": "a calculated one from the Alexandria database"}, "values": {"anisotropy_constant_MJ_per_m3": 0.47, "anisotropy_energy_meV_per_magnetic_atom": 0.17, "easy_axis": "c", "direction_is_clear_of_the_k_point_error": true, "orbital_moments_μB": {"spins along c": {"Co": 0.063, "Ni": 0.032}, "spins along a": {"Co": 0.059, "Ni": 0.011}}}, "ground_state": {"method": "r²SCAN", "program": "dft", "energy_above_hull_meV_per_atom": 57, "magnetic_order": "antiferromagnetic"}, "notes_on_the_results": {"notes": ["In the calculated order, spins are opposed in 2/3 of the Co–Co pairs at 4.37 Å and in none at 6.18 Å. The real crystal's pattern can be another.", "Spin–orbit coupling is added to the collinear state by second variation. In r²SCAN the spin moments within atomic spheres are Co ±1.41, Ni ±0.24 μB.", "The easy axis is c. Spins at right angles to it, along a, cost 0.171 meV per magnetic atom more, so K = 0.47 MJ/m³, to within about 0.08 from the k-points and how they are summed. The order has less symmetry than the crystal, and this is for the domain whose spins are reversed by the shortest step along [011] and kept by that along [110].", "In meV per magnetic atom, the energy along a less that along c is made of +0.238 from spin–orbit coupling in second variation with smearing, −0.059 from removing the smearing and −0.008 from the dipolar fields between the atoms (without a sample's shape). Half the change in each element's spin–orbit energy is Mg +0.002, Hf +0.297, Co +0.003, Ni −0.054. That splits what two elements cause together equally between them, and would add up to the first part if second order were exact.", "Orbital moments are means over a site's atoms, projected on orthogonalised (Löwdin) atomic orbitals, in second variation, and positive where parallel to the atom's spin.", "The dipolar part is summed over the spin density of the run without spin–orbit coupling. It leaves out each atom's field on itself, taking an atom to be all the points that lie nearest to it. With touching spheres as the atoms, it would be −0.007 meV per magnetic atom, in place of −0.008.", "In its projected form, r²SCAN sees the spin density only along the direction that is being tested, so a tilt of the spins away from that direction has no exchange field.", "The finest k-mesh has 11,664 points. The directions' energies are summed on it by tetrahedra, which have no smearing but converge more slowly with the k-mesh. The density, the spin and orbital moments and the elements' shares have a Gaussian smearing of 0.1 eV. The PAW data and the cutoff, of 561 eV, are the defaults of the DFT code."]}, "run_times": {"this_property": ["r²SCAN single point (8 atoms, 432 k-points, spin-polarised): 42 s on 4 vCPUs (Intel Xeon).", "NumPy and SciPy, dipolar sum over the spin density: 4 s on 4 vCPUs (Intel Xeon).", "r²SCAN single point with force-theorem magnetic anisotropy, continued from the converged state, 2 runs (8 atoms, 432 k-points, spin-polarised): 5.5 min (3,456-point k-mesh for the non-self-consistent bands) and 15 min (11,664-point k-mesh for the non-self-consistent bands) on 4 vCPUs (Intel Xeon).", "Together these used 86 vCPU-minutes."]}}